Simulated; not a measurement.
{"formula": "CoSbO4", "space_group": "I4_1md", "property": "surface energy and band edges", "of": {"face": "(1 0 1)", "terminations": ["half a plane of Co, with O at 0.81 Å beneath it as cut", "half a plane of Co, with O at 0.92 Å beneath it as cut"]}, "method": {"name": "r²SCAN+U (U = 2.3 eV on Co) on a slab", "program": "dft"}, "notes": ["The cut leaves half of one plane on each side, and a face that ends in a whole plane can have very different values.", "The cut breaks 13.8 Co–O (1.94 to 2.05 Å) and 3.4 Sb–O (1.99 Å) bonds per nm², for the two new faces together.", "The slab's two sides differ, so its energy and stress are their means, and any pair of numbers is in the order of the terminations.", "With a U, the d or f electrons at a face may have several states, and no other was sought.", "The slab is bare and stoichiometric. A learned potential (PET-OMat) chose its cut.", "The values leave out spin–orbit coupling.", "The remaining notes are on the crystal's structure and ground state.", "In our tests on oxides, the gap in r²SCAN with a U missed measured ones by 0.5 eV on average, and was about as often too wide as too narrow.", "r²SCAN+U can choose the wrong magnetic order, or give one to a crystal that really has none."], "caution": "Some of these results are doubtful; see the notes after them.", "structure": {"cell": {"a": 6.475, "c": 6.183}, "sites": [["Co", "4a", 0, 0, 0], ["Sb", "4a", 0, 0, 0.4867], ["O", "8b", 0, 0.2011, 0.247], ["O", "8b", 0, 0.1927, 0.7372]], "relaxed_in": "r²SCAN+U (U = 2.3 eV on Co)", "starting_structure": "a calculated one from the Alexandria database", "slab": {"atoms": 120, "thickness_A": 22.4, "surface_cell": {"a": 5.52, "b": 10.69, "gamma": 101.1}}}, "values": {"mean_surface_energy_J_per_m2": null, "ionisation_energy_eV": null, "electron_affinity_eV": null}, "ground_state": {"method": "r²SCAN+U", "program": "dft", "energy_above_hull_meV_per_atom": 30, "magnetic_order": "antiferromagnetic", "kind_of_order_is_decided_in_this_method": false}, "notes_on_the_results": {"notes": ["Those differ slightly, which adds to the error of any difference between the runs, and can by itself fail a check.", "As cut, the slab has an electric field inside, from a polar cut or from charge that passes between its sides, and it wasn't relaxed. Another termination of this face needn't have one. Such a field tilts a slab's levels, and makes its energy depend on its thickness. So its figures are unreliable, and none is given as a value."], "on_the_method": {"known_error": "None applies, since it gives no value."}}, "run_times": {"this_property": ["The learned potential PET-OMat, first guess at the structure, which DFT may not use (12 atoms): 8 s on 4 vCPUs (AMD EPYC).", "The learned potential PET-OMat, screening and relaxations of candidate slabs, 4 runs (at most 96 atoms): from 77 s (1 face) to 4.8 min (13 faces) on 16 vCPUs (AMD EPYC), summing to 10 min.", "r²SCAN+U relaxation in a fixed cell, 10 runs (spin-polarised): from 15 s (12 atoms, 96 k-points, 5 steps) to 7.1 min (72 atoms, 16 k-points, cell with vacuum, 7 steps) on 16 vCPUs (AMD EPYC), summing to 22 min.", "r²SCAN+U single point, 6 runs (12 atoms, spin-polarised): from 11 s (128 k-points) to 90 s (255 k-points) on 4 vCPUs, summing to 3.9 min.", "r²SCAN+U single point, 16 runs (spin-polarised): from 20 s (36 atoms, 9 k-points, cell with vacuum) to 50 min (96 atoms, 54 k-points, cell with vacuum) on 16 vCPUs, summing to 91 min.", "r²SCAN+U single point with band energies, 3 runs (spin-polarised, cell with vacuum): from 2.9 min (60 atoms, 16 k-points, bands at 38 k-points) to 9.6 min (96 atoms, 15 k-points, bands at 17 k-points) on 16 vCPUs, summing to 17 min.", "r²SCAN+U single point with band energies (12 atoms, 4×4×4 k-mesh, bands at 1 k-point, spin-polarised): 7 s on 4 vCPUs (AMD EPYC).", "HSE06 single point (12 atoms, 4×4×4 k-mesh, spin-polarised): 27 s on 16 vCPUs (AMD EPYC).", "HSE06 single point, with its SCF unconverged, 5 runs (spin-polarised, cell with vacuum): from 2.7 min (36 atoms, 9 k-points) to 11 min (48 atoms, 9 k-points) on 16 vCPUs (AMD EPYC), summing to 42 min.", "HSE06 single point, unfinished (48 atoms, 9 k-points, spin-polarised, cell with vacuum): 13 h on 16 vCPUs (AMD EPYC).", "r²SCAN+U single point, with its SCF unconverged (60 atoms, 16 k-points, spin-polarised, cell with vacuum): 22 min on 16 vCPUs (AMD EPYC).", "r²SCAN+U single point, with its SCF unconverged, 2 runs (spin-polarised, cell with vacuum): 52 min (60 atoms, 100 k-points) and 3.7 h (120 atoms, 60 k-points) on 32 vCPUs (AMD EPYC).", "r²SCAN+U single point, 3 runs (spin-polarised, cell with vacuum): from 33 min (60 atoms, 16 k-points) to 2.3 h (120 atoms, 60 k-points) on 32 vCPUs (AMD EPYC), summing to 3.5 h.", "r²SCAN+U single point, out of memory, 2 runs (spin-polarised, cell with vacuum): 5 s (60 atoms, 100 k-points) and 35 s (120 atoms, 60 k-points) on 32 vCPUs.", "r²SCAN+U relaxation in a fixed cell, with its SCF unconverged (60 atoms, 6 k-points, spin-polarised, cell with vacuum, 1 step): 14 min on 16 vCPUs (AMD EPYC).", "r²SCAN+U relaxation in a fixed cell (60 atoms, 6 k-points, spin-polarised, cell with vacuum, 10 steps): 1.7 h on 32 vCPUs (Intel Xeon).", "Together these used 572 vCPU-hours.", "These runs were for 5 cuts of its faces together."]}}